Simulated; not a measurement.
{"formula": "Ga2CrSbO8", "space_group": "Cmmm", "property": "band gap and magnetic moments under pressure", "method": {"name": "r²SCAN+U (U = 1 eV on Cr), from cells of slightly less and more volume with the shape and atoms relaxed, at 0 K", "program": "dft", "known_error": "In our tests of r²SCAN on nine mostly stiff crystals without moments, the gap's dE/d ln V was on average 1.0 eV from the measured one and its dE/dP 7 meV per GPa, though a soft crystal's error per GPa can be many times that, and those tests say nothing of a magnet's slopes."}, "notes": ["The slopes leave out spin–orbit coupling, which can change them.", "The remaining notes are on the crystal's structure and ground state.", "r²SCAN+U can choose the wrong magnetic order, or give one to a crystal that really has none."], "values": {"gap_slope_with_pressure_meV_per_GPa": 11.0, "gap_slope_with_log_volume_eV": -2.39, "least_direct_gap_slope_with_log_volume_eV": -3.21, "log_moment_slope_with_log_volume": 1.82, "hydrostatic_bulk_modulus_GPa": 216}, "structure": {"cell": {"a": 6.294, "b": 6.465, "c": 5.997}, "sites": [["Ga", "4k", 0, 0, 0.2461], ["Cr", "2b", 0.5, 0, 0], ["Sb", "2c", 0.5, 0, 0.5], ["O", "4g", 0.2104, 0, 0], ["O", "4h", 0.1927, 0, 0.5], ["O", "8n", 0, 0.3068, 0.2389]], "relaxed_in": "r²SCAN+U (U = 1 eV on Cr)", "starting_structure": "a calculated one from the Alexandria database"}, "ground_state": {"method": "r²SCAN+U", "program": "dft", "energy_above_hull_meV_per_atom": 70, "band_gap_eV": 0.3, "band_gap_with_spin_orbit_eV": 0.3, "magnetic_order": "antiferromagnetic"}, "notes_on_the_results": {"notes": ["With 1% less and more volume (steps of 0.01 in ln V), and the shape and atoms relaxed, in the same magnetic order, the pressure changes by +2.22 and −2.10 GPa, which is a bulk modulus of 216 GPa. Each 1% of volume changes a by 0.32%, b by 0.50% and c by 0.18%.", "The r²SCAN+U gap changes by +24 meV when squeezed and by −24 meV when stretched, so dE/d ln V is −2.39 eV and dE/dP is 11.0 meV per GPa.", "The least direct gap changes by +32 meV when squeezed and by −32 meV when stretched, so its dE/d ln V is −3.21 eV and its dE/dP is 14.9 meV per GPa.", "The integral of the spin density's size, which is 0.16 μB per atom, changes by −1.78% when squeezed and by +1.87% when stretched, so d ln m/d ln V is 1.82.", "The remaining notes are on the crystal's structure and ground state.", "In our tests on oxides of tetravalent or pentavalent Cr, so narrow a gap in r²SCAN with a U was typically a quarter of HSE06's. So it may be several times too narrow, though the only one that we could set against measurement was too wide."]}, "run_times": {"this_property": ["r²SCAN+U relaxation in a fixed cell, 6 runs (24 atoms, 144 k-points, spin-polarised): from 20 s (5 steps) to 34 s (2 steps) on 16 vCPUs (AMD EPYC), summing to 2.7 min.", "r²SCAN+U single point with band energies, 3 runs (24 atoms, 144 k-points, bands at 43 k-points, spin-polarised): 18 to 29 s each on 16 vCPUs (AMD EPYC), summing to 66 s.", "Together these used 61 vCPU-minutes."]}}